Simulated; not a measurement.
{"formula": "Sm3MnGaS7", "space_group": "P6_3", "property": "band gap and magnetic moments under pressure", "method": {"name": "r²SCAN, from cells of slightly less and more volume with the shape and atoms relaxed, at 0 K", "program": "our DFT code", "known_error": "In our tests of r²SCAN on nine mostly stiff crystals without moments, the gap's dE/d ln V was on average 1.0 eV from the measured one and its dE/dP 7 meV per GPa, though a soft crystal's error per GPa can be many times that, and those tests say nothing of a magnet's slopes; none of those tests used our PAW files with 4f in the core."}, "notes": ["With 4f held in the core, the band edges are those of the other electrons, and the real crystal may have a 4f level between them.", "The remaining notes are on the crystal's structure and ground state.", "Sm is calculated as trivalent, with its 4f electrons held in the core, so their moment and levels are left out. Its PAW file is pslibrary's, regenerated with an added f projector that was set by agreement with VASP.", "Sm's empty 4f level may really lie below the conduction band, and narrow the gap.", "r²SCAN can choose the wrong magnetic order, or give one to a crystal that really has none."], "caution": "The crystal's structure or ground state is in some doubt; see the notes after the results.", "values": {"gap_slope_with_pressure_meV_per_GPa": -16.9, "gap_slope_with_log_volume_eV": 1.06, "least_direct_gap_slope_with_log_volume_eV": 1.07, "log_moment_slope_with_log_volume": 0.16, "hydrostatic_bulk_modulus_GPa": 62.8}, "structure": {"cell": {"a": 9.863, "c": 6.159}, "sites": [["Sm", "6c", 0.1511, 0.3781, 0], ["Mn", "2a", 0, 0, 0.31], ["Ga", "2b", "1/3", "2/3", 0.4223], ["S", "2b", "1/3", "2/3", 0.7868], ["S", "6c", 0.1, 0.2398, 0.5751], ["S", "6c", 0.0928, 0.5728, 0.2692]], "relaxed_in": "r²SCAN", "starting_structure": "a calculated one from the Materials Project"}, "ground_state": {"method": "r²SCAN", "program": "our DFT code", "energy_above_hull_meV_per_atom": 0, "band_gap_eV": 1.84, "magnetic_order_without_4f_moments": "antiferromagnetic"}, "notes_on_the_results": {"notes": ["With 2% less and more volume (steps of 0.02 in ln V), and the shape and atoms relaxed, in the same magnetic order, the pressure changes by +1.31 and −1.20 GPa, which is a bulk modulus of 62.8 GPa. Each 1% of volume changes a by 0.29% and c by 0.42%.", "The r²SCAN gap changes by −21 meV when squeezed and by +21 meV when stretched, so dE/d ln V is 1.06 eV and dE/dP is −16.9 meV per GPa.", "The least direct gap changes by −21 meV when squeezed and by +21 meV when stretched, so its dE/d ln V is 1.07 eV and its dE/dP is −17.0 meV per GPa.", "The integral of the spin density's size, which is 0.39 μB per atom, changes by −0.32% when squeezed and by +0.31% when stretched, so d ln m/d ln V is 0.16.", "The remaining notes are on the crystal's structure and ground state.", "Without a U, the gap in r²SCAN of a compound with moments on an open d shell can be several times too narrow."]}, "run_times": {"this_property": ["Our DFT code, r²SCAN relaxation in a fixed cell, 7 runs (24 atoms, 96 k-points, spin-polarised): from 40 s (1 step) to 1.9 min (5 steps) on 16 vCPUs (AMD EPYC), summing to 7.7 min.", "Our DFT code, r²SCAN single point with band energies, 3 runs (24 atoms, 96 k-points, spin-polarised): from 63 s (bands at 43 k-points) to 1.7 min (bands at 42 k-points) on 16 vCPUs (AMD EPYC), summing to 4.0 min.", "Together these used 3.1 vCPU-hours."]}}